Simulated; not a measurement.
{"formula": "CuInAl4S8", "space_group": "R3m", "property": "relaxed structure and formation energy", "method": {"name": "r²SCAN", "program": "dft", "known_error": "On compounds other than oxides and halides in our tests, it missed measured formation enthalpies by 0.06 eV per atom and volumes by 1.6% on average. Its competing phases and elements may have used any of our builds. Put on one zero, their energies agreed within 0.13 meV per atom in nine of ten, but about one magnetic run in fifty ended in another state."}, "notes": ["A learned potential took the relaxation's first steps, and DFT finished it. No distortion of lower symmetry was looked for, except any that an order of spins or orbitals brings, so the crystal may be unstable against one.", "The hull is built from a list of measured and predicted phases of these elements, in the same method. Most of those were relaxed by a learned potential and then loosely by DFT, which in a few left the potential's cell as it was.", "In our tests the cohesive energies of 22 transition metals missed by 0.4 eV per atom on average, and a compound carries its elements' errors in proportion.", "A label such as Al1 counts that element's sites, in the structure's order.", "Our list of phases has no other structure of this formula, so none was compared.", "The relaxed crystal is itself among the listed phases, one from the Materials Project.", "r²SCAN puts Cu's and Ag's filled d levels too high, so such a compound's gap is typically 0.6 to 1.1 eV too narrow, and can close."], "values": {"formation_energy_eV_per_atom": -1.061, "energy_above_hull_meV_per_atom": 29, "cohesive_energy_eV_per_atom": 4.22, "band_gap_eV": 1.32, "gap_is_direct": false, "least_direct_gap_eV": 1.34, "density_g_per_cm3": 3.48, "volume_Å3_per_atom": 18.5, "magnetic_order": "none", "dimensions_of_bonding": 3, "is_polar": true, "nearest_neighbours_Å": {"Cu–S": 2.28, "Al–S": 2.3, "In–S": 2.53}, "neighbours": {"Cu": "4 S (3 at 2.28 and 1 at 2.32 Å) [CuS₄ tetrahedron, angles 106 to 113°]", "In": "6 S (3 at 2.53 and 3 at 2.61 Å) [InS₆ octahedron, angles 82 to 95°]", "Al1": "4 S (3 at 2.30 and 1 at 2.34 Å) [AlS₄ tetrahedron]", "Al2": "6 S at 2.36 to 2.54 Å [AlS₆ octahedron, angles 83 to 95°]", "S1": "1 Cu at 2.32 Å and 3 Al at 2.39 Å", "S2": "4 Al (1 at 2.34 and 3 at 2.54 Å)", "S3": "3 Al (1 at 2.30 and 2 at 2.50 Å) and 1 In at 2.61 Å", "S4": "1 Cu at 2.28 Å, 2 Al at 2.36 Å and 1 In at 2.53 Å"}, "shortest_distances_of_other_pairs_Å": {"Al–Al": 3.36, "In–Al": 3.43}, "lowest_mixture_of_other_formulas": [{"formula": "CuAl5S8", "space_group": "F-43m", "share_of_atoms": 0.5, "formation_energy_eV_per_atom": -1.177, "structure_is_from": "the Materials Project"}, {"formula": "InAlS3", "space_group": "P6_1", "share_of_atoms": 0.357, "formation_energy_eV_per_atom": -1.016, "structure_is_from": "the Materials Project"}, {"formula": "CuAlS2", "space_group": "I-42d", "share_of_atoms": 0.143, "formation_energy_eV_per_atom": -0.971, "structure_is_from": "the Materials Project"}], "energy_above_that_mixture_meV_per_atom": 29}, "structure": {"cell": {"a": 7.128, "c": 17.661}, "sites": [["Cu", "3a", 0, 0, 0], ["In", "3a", 0, 0, 0.3699], ["Al", "3a", 0, 0, 0.7504], ["Al", "9b", 0.1571, 0.8429, 0.21], ["S", "3a", 0, 0, 0.1311], ["S", "3a", 0, 0, 0.6179], ["S", "9b", 0.1605, 0.8395, 0.4658], ["S", "9b", 0.1705, 0.8295, 0.9499]], "relaxed_in": "r²SCAN", "before_relaxation": {"source": "a calculated one from the Materials Project", "space_group": "R3m", "cell": {"a": 7.172, "c": 17.801}, "sites": [["Cu", "3a", 0, 0, 0], ["In", "3a", 0, 0, 0.369], ["Al", "3a", 0, 0, 0.7491], ["Al", "9b", 0.157, 0.843, 0.2093], ["S", "3a", 0, 0, 0.1307], ["S", "3a", 0, 0, 0.6165], ["S", "9b", 0.1606, 0.8394, 0.4653], ["S", "9b", 0.1705, 0.8295, 0.9491]]}}, "notes_on_the_results": {"notes": ["Through its 4 S, Cu shares corners with 3 In and 9 Al. Through its 6 S, In shares edges with 6 Al, and corners with 3 Cu and 3 Al. Through its 4 S, Al1 shares corners with 3 In and 9 Al (Al–S–Al 121 to 123°). Through its 6 S, Al2 shares edges with 2 In and 4 Al, and corners with 3 Cu and 3 Al (Al–S–Al 121 to 123°).", "The formation energy is relative to fcc Cu, tetragonal In, fcc Al and orthorhombic S₈.", "No moments survive from a start with parallel spins.", "The band gap is indirect, from a point near k = (0.17, 0, 0.67) to Γ. At their nearest, the two edges' k-points lie 0.29 Å⁻¹ apart. The least direct gap lies at Γ. Here k is in the reciprocal axes of the conventional cell."]}, "run_times": {"relaxation_and_ground_state": ["The learned potential PET-MAD, first guess at the structure, which DFT may not use (14 atoms): 13 s on 4 vCPUs (Intel Xeon).", "r²SCAN single point, 2 runs (14 atoms): 17 s (50 k-points, spin-polarised) and 21 s (196 k-points) on 4 vCPUs (Intel Xeon).", "r²SCAN relaxation (14 atoms, 50 k-points, 5 steps): 14 s on 4 vCPUs (Intel Xeon 6975P-C).", "r²SCAN single point with band energies, 2 runs (14 atoms, 50 k-points): 8 s (bands at 14 k-points) and 21 s (bands at 33 k-points) on 4 vCPUs (Intel Xeon).", "Together these used 6.3 vCPU-minutes."]}}